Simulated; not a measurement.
{"formula": "La4Cu6MgS10", "space_group": "P-1", "property": "electric field gradients and quadrupole couplings", "method": {"name": "r²SCAN", "program": "dft", "known_error": "In our tests on 74 crystals, 83 quadrupole couplings of various elements lay typically 10% from the measured ones, and within 25% four times in five, though small ones can be far off."}, "notes": ["The gradients are for atoms at rest. Vzz is the tensor's principal value of largest size. A coupling is the size of eQVzz/h, for the isotope's tabulated quadrupole moment Q (Stone, IAEA, INDC(NDS)-0833, 2021). A site's number counts its element's sites in the structure's order.", "The remaining notes are on the crystal's structure and ground state.", "r²SCAN puts Cu's and Ag's filled d levels too high, so such a compound's gap is typically 0.6 to 1.1 eV too narrow, and can close."], "caution": "Some of these results are doubtful; see the notes after them.", "values": {"sites": {"La1": {"Vzz_1e21_V_per_m2": -7.98, "asymmetry": 0.47, "isotope": "139La", "quadrupole_coupling_size_MHz": 39.8, "highest_NQR_line_MHz": 8.32}, "La2": {"Vzz_1e21_V_per_m2": -6.48, "asymmetry": 0.28, "isotope": "139La", "quadrupole_coupling_size_MHz": 32.3, "highest_NQR_line_MHz": 6.86}, "Cu1": {"Vzz_1e21_V_per_m2": 0.74, "asymmetry": 0.95, "Vzz_axis": "at 86° to its shortest bond (to S)", "isotope": "63Cu", "quadrupole_coupling_size_MHz": 3.95, "highest_NQR_line_MHz": 2.26}, "Cu2": {"Vzz_1e21_V_per_m2": -1.09, "asymmetry": 0.71, "Vzz_axis": "at 67° to its shortest bond (to S)", "isotope": "63Cu", "quadrupole_coupling_size_MHz": 5.82, "highest_NQR_line_MHz": 3.14}, "Cu3": {"Vzz_1e21_V_per_m2": 1.89, "asymmetry": 0.92, "Vzz_axis": "at 69° to its shortest bond (to S)", "isotope": "63Cu", "quadrupole_coupling_size_MHz": 10.0, "highest_NQR_line_MHz": 5.69}, "Mg": {"Vzz_1e21_V_per_m2": 1.03, "asymmetry": 0.4, "isotope": "25Mg", "quadrupole_coupling_size_MHz": 4.97, "highest_NQR_line_MHz": 1.45}, "S1": {"Vzz_1e21_V_per_m2": 6.85, "asymmetry": 0.51, "isotope": "33S", "quadrupole_coupling_size_MHz": 11.5, "highest_NQR_line_MHz": 5.99}, "S2": {"Vzz_1e21_V_per_m2": 6.72, "asymmetry": 0.66, "isotope": "33S", "quadrupole_coupling_size_MHz": 11.3, "highest_NQR_line_MHz": 6.04}, "S3": {"Vzz_1e21_V_per_m2": -2.74, "asymmetry": 0.6, "isotope": "33S", "quadrupole_coupling_size_MHz": 4.59, "highest_NQR_line_MHz": 2.43}, "S4": {"Vzz_1e21_V_per_m2": 3.74, "asymmetry": 0.93, "isotope": "33S", "quadrupole_coupling_size_MHz": 6.28, "highest_NQR_line_MHz": 3.56}, "S5": {"Vzz_1e21_V_per_m2": 4.6, "asymmetry": 0.57, "isotope": "33S", "quadrupole_coupling_size_MHz": 7.71, "highest_NQR_line_MHz": 4.06}}}, "structure": {"cell": {"a": 6.612, "b": 7.306, "c": 8.825, "alpha": 83.71, "beta": 74.27, "gamma": 90}, "sites": [["La", "2i", 0.2231, 0.4269, 0.672], ["La", "2i", 0.4409, 0.0902, 0.2529], ["Cu", "2i", 0.0577, 0.8399, 0.5503], ["Cu", "2i", 0.1666, 0.4044, 0.0735], ["Cu", "2i", 0.2795, 0.7014, 0.1556], ["Mg", "1a", 0, 0, 0], ["S", "2i", 0.0311, 0.9123, 0.2838], ["S", "2i", 0.18, 0.4067, 0.3317], ["S", "2i", 0.182, 0.6921, 0.919], ["S", "2i", 0.3697, 0.2049, 0.9259], ["S", "2i", 0.4104, 0.7707, 0.4996]], "relaxed_in": "r²SCAN", "starting_structure": "a guess, made by putting other elements into another crystal's structure, and relaxing or resizing it with learned potentials"}, "ground_state": {"method": "r²SCAN", "program": "dft", "energy_above_hull_meV_per_atom": 5, "magnetic_order": "none"}, "notes_on_the_results": {"notes": ["By Löwdin's projections, Cu1's d orbitals hold 9.78 electrons, and dxy + dx²−y² − (dxz + dyz)/2 − dz² is +0.01, with z along the axis of Vzz; Cu2's d orbitals hold 9.78 electrons, and dxy + dx²−y² − (dxz + dyz)/2 − dz² is −0.04, with z along the axis of Vzz; Cu3's d orbitals hold 9.80 electrons, and dxy + dx²−y² − (dxz + dyz)/2 − dz² is −0.01, with z along the axis of Vzz. These counts move charge from anions to cations, so they compare only between sites with like neighbours, and to about 0.03 electron. A positive imbalance makes Vzz more positive, but uneven p orbitals, which aren't counted, often outweigh it.", "Where the asymmetry is near 1, Vzz's sign and axis say little."]}, "run_times": {"this_property": ["r²SCAN single point with electric field gradients (21 atoms, 96 k-points): 21 s on 16 vCPUs (AMD EPYC).", "r²SCAN single point (21 atoms, 96 k-points): 28 s on 16 vCPUs (AMD EPYC).", "Together these used 13 vCPU-minutes."]}}